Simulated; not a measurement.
{"formula": "Pt2NbGa", "space_group": "P6_3/mmc", "property": "plasma frequency and Fermi velocity", "method": {"name": "r²SCAN", "program": "The DFT code and BoltzTraP2 26.3.1", "known_error": "In our tests on 28 metals, its plasma frequencies missed the measured ones by 13% in the median and were mostly too high, most of all in the magnets Fe and FeSn, at 1.7 and 2.6 times the measured."}, "notes": ["BoltzTraP2 interpolated the bands from 150 irreducible k-points. The sums over the Fermi surface are at 300 K, without spin–orbit coupling. The plasma frequency is Drude's, unscreened. All electrons are taken to have one mean free path λ, which isn't calculated. Correlations that make electrons heavier are left out."], "structure": {"cell": {"a": 4.255, "c": 8.359}, "sites": [["Pt", "4f", "1/3", "2/3", 0.588], ["Nb", "2c", "1/3", "2/3", 0.25], ["Ga", "2a", 0, 0, 0]], "relaxed_in": "r²SCAN", "starting_structure": "a calculated one from the Alexandria database"}, "values": {"plasma_frequency_eV": 2.43, "rms_fermi_velocity_1e5_m_per_s": 2.29, "resistivity_times_mean_free_path_1e-16_ohm_m2": 24.6, "lowest_plasma_frequency_eV": 2.05, "highest_plasma_frequency_eV": 2.6, "resistivity_times_mean_free_path_along_best_axis_1e-16_ohm_m2": 24.2, "resistivity_times_mean_free_path_along_worst_axis_1e-16_ohm_m2": 24.8}, "ground_state": {"method": "r²SCAN", "program": "dft", "energy_above_hull_meV_per_atom": 65, "magnetic_order": "none"}, "notes_on_the_results": {"notes": ["The plasma frequency is 2.60 eV in the ab plane and 2.05 along c, with a root mean square of 2.43. On their own k-mesh, these sums have 0.71 states per eV and atom at the Fermi level.", "The resistivity times λ is 24.8 × 10⁻¹⁶ Ω m² in the ab plane and 24.2 along c, with a harmonic mean of 24.6."]}, "run_times": {"this_property": ["r²SCAN single point with band energies, 2 runs (8 atoms, 405 k-points): 16 s (bands at 64 k-points) and 49 s (bands at 150 k-points) on 4 vCPUs (Intel Xeon).", "r²SCAN single point with band energies (8 atoms, 405 k-points, bands at 320 k-points): 10 s on 16 vCPUs (AMD EPYC).", "BoltzTraP2, band interpolation and Boltzmann transport, 2 runs (8 atoms, 6 bands): 4 s (64 irreducible k-points) and 6 s (150 irreducible k-points) on 4 vCPUs (Intel Xeon).", "Together these used 7.7 vCPU-minutes."]}}